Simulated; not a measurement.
{"formula": "Ta3N5", "space_group": "Cmcm", "property": "a calculation that gave no result", "of": "the optical frequencies, with the atoms that move in each", "method": {"name": "lattice dynamics at Γ, starting from the crystal as relaxed in SCAN", "program": "VASP 6.6.1", "in_general": "The harmonic frequencies at the zone centre of the primitive cell are calculated in the ground state's own method and magnetic order, for a metal or an insulator. They leave out the longitudinal shift, anharmonicity and the rest of the zone, so they can't show that a crystal is stable. Against 15 or more crystals' measurements, r²SCAN's and HSE06's highest frequency was typically 2 or 3% off, more if soft. Our DFT code gives the force constants, or VASP the forces on displaced atoms, from which our own scripts take them. The scripts impose the crystal's symmetry and the acoustic sum rule, and find the modes."}, "notes": ["Its times may leave out other runs that it had begun."], "structure": {"cell": {"a": 3.852, "b": 10.241, "c": 10.274}, "sites": [["Ta", "4c", 0, 0.197, 0.25], ["Ta", "8f", 0, 0.1328, 0.5601], ["N", "4c", 0, 0.763, 0.25], ["N", "8f", 0, 0.0471, 0.1186], ["N", "8f", 0, 0.3079, 0.0744]], "relaxed_in": "SCAN", "starting_structure": "a measured one from the Crystallography Open Database"}, "notes_on_the_results": {"notes": ["VASP's forces in the displaced cells contradict one another, since two force constants that have to be equal differ by 1.2 eV/Å²."]}, "run_times": {"this_calculation": ["VASP, SCAN forces in one displaced cell for Γ phonons, 18 runs (16 atoms, 80 k-points): 3.0 to 5.9 min each on 16 vCPUs, summing to 74 min."]}}